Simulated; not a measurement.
{"formula": "C7H13Br3OTe", "space_group": "P-1", "property": "electric field gradients and quadrupole couplings", "method": {"name": "r²SCAN+rVV10", "program": "dft", "known_error": "In our tests on 74 crystals, 83 quadrupole couplings of various elements lay typically 10% from the measured ones, and within 25% four times in five, though small ones can be far off."}, "notes": ["The gradients are for atoms at rest. Vzz is the tensor's principal value of largest size. A coupling is the size of eQVzz/h, for the isotope's tabulated quadrupole moment Q (Stone, IAEA, INDC(NDS)-0833, 2021). A site's number counts its element's sites in the structure's order.", "Spin–orbit coupling is left out, which can move the gradients at and beside Te. In our tests it moved some heavy elements' by next to nothing, and Bi's in Bi₂Se₃ by over half.", "Our tests had no ²H. Where water or a CH₃, NH₃ or NH₄ group turns, a measured coupling is an average, and can be far smaller.", "The remaining notes are on the crystal's structure and ground state.", "In a crystal of molecules, the gap in r²SCAN+rVV10 was typically 35 to 45% narrower than by G₀W₀ in our tests."], "caution": "Some of these results are doubtful; see the notes after them.", "structure": {"cell": {"a": 7.912, "b": 8.815, "c": 9.203, "alpha": 86.93, "beta": 107.48, "gamma": 95.98}, "sites": [["C", "2i", 0.0634, 0.2632, 0.1719], ["C", "2i", 0.2048, 0.3222, 0.2786], ["C", "2i", 0.2396, 0.8153, 0.1504], ["C", "2i", 0.2786, 0.8859, 0.4227], ["C", "2i", 0.3419, 0.7792, 0.0437], ["C", "2i", 0.3686, 0.8363, 0.3109], ["C", "2i", 0.3933, 0.337, 0.2719], ["H", "2i", 0.0787, 0.2162, 0.0704], ["H", "2i", 0.1354, 0.724, 0.1529], ["H", "2i", 0.1687, 0.8029, 0.4305], ["H", "2i", 0.175, 0.9205, 0.113], ["H", "2i", 0.2232, 0.9951, 0.3873], ["H", "2i", 0.3727, 0.8999, 0.5366], ["H", "2i", 0.3625, 0.3036, 0.0577], ["H", "2i", 0.4015, 0.6712, 0.0721], ["H", "2i", 0.4288, 0.7291, 0.3504], ["H", "2i", 0.4368, 0.4588, 0.2624], ["H", "2i", 0.446, 0.8695, 0.0401], ["H", "2i", 0.4785, 0.9203, 0.3052], ["H", "2i", 0.4792, 0.2947, 0.3798], ["O", "2i", 0.417, 0.2527, 0.1548], ["Te", "2i", 0.1944, 0.7589, 0.8066], ["Br", "2i", 0.1898, 0.3991, 0.4631], ["Br", "2i", 0.1824, 0.0577, 0.7941], ["Br", "2i", 0.2114, 0.4476, 0.8434]], "relaxed_in": "r²SCAN+rVV10", "starting_structure": "a measured one from the Crystallography Open Database"}, "values": {"sites": {"C1": {"Vzz_1e21_V_per_m2": -1.87, "asymmetry": 0.1}, "C2": {"Vzz_1e21_V_per_m2": -3.5, "asymmetry": 0.29}, "C3": {"Vzz_1e21_V_per_m2": 1.11, "asymmetry": 0.55}, "C4": {"Vzz_1e21_V_per_m2": 0.5, "asymmetry": 0.3}, "C5": {"Vzz_1e21_V_per_m2": 3.13, "asymmetry": 0.11}, "C6": {"Vzz_1e21_V_per_m2": 0.68, "asymmetry": 0.94}, "C7": {"Vzz_1e21_V_per_m2": 3.34, "asymmetry": 0.49}, "H1": {"Vzz_1e21_V_per_m2": 2.83, "asymmetry": 0.08, "isotope": "2H", "quadrupole_coupling_size_MHz": 0.195, "highest_NQR_line_MHz": 0.15}, "H2": {"Vzz_1e21_V_per_m2": 2.66, "asymmetry": 0.03, "isotope": "2H", "quadrupole_coupling_size_MHz": 0.184, "highest_NQR_line_MHz": 0.139}, "H3": {"Vzz_1e21_V_per_m2": 2.77, "asymmetry": 0.03, "isotope": "2H", "quadrupole_coupling_size_MHz": 0.191, "highest_NQR_line_MHz": 0.145}, "H4": {"Vzz_1e21_V_per_m2": 2.7, "asymmetry": 0.03, "isotope": "2H", "quadrupole_coupling_size_MHz": 0.186, "highest_NQR_line_MHz": 0.141}, "H5": {"Vzz_1e21_V_per_m2": 2.8, "asymmetry": 0.02, "isotope": "2H", "quadrupole_coupling_size_MHz": 0.193, "highest_NQR_line_MHz": 0.146}, "H6": {"Vzz_1e21_V_per_m2": 2.83, "asymmetry": 0.02, "isotope": "2H", "quadrupole_coupling_size_MHz": 0.196, "highest_NQR_line_MHz": 0.148}, "H7": {"Vzz_1e21_V_per_m2": 3.76, "asymmetry": 0.14, "isotope": "2H", "quadrupole_coupling_size_MHz": 0.26, "highest_NQR_line_MHz": 0.204}, "H8": {"Vzz_1e21_V_per_m2": 2.74, "asymmetry": 0.04, "isotope": "2H", "quadrupole_coupling_size_MHz": 0.189, "highest_NQR_line_MHz": 0.144}, "H9": {"Vzz_1e21_V_per_m2": 2.71, "asymmetry": 0.05, "isotope": "2H", "quadrupole_coupling_size_MHz": 0.188, "highest_NQR_line_MHz": 0.143}, "H10": {"Vzz_1e21_V_per_m2": 2.58, "asymmetry": 0.07, "isotope": "2H", "quadrupole_coupling_size_MHz": 0.179, "highest_NQR_line_MHz": 0.137}, "H11": {"Vzz_1e21_V_per_m2": 2.72, "asymmetry": 0.04, "isotope": "2H", "quadrupole_coupling_size_MHz": 0.188, "highest_NQR_line_MHz": 0.143}, "H12": {"Vzz_1e21_V_per_m2": 2.73, "asymmetry": 0.04, "isotope": "2H", "quadrupole_coupling_size_MHz": 0.189, "highest_NQR_line_MHz": 0.143}, "H13": {"Vzz_1e21_V_per_m2": 2.67, "asymmetry": 0.09, "isotope": "2H", "quadrupole_coupling_size_MHz": 0.184, "highest_NQR_line_MHz": 0.142}, "O": {"Vzz_1e21_V_per_m2": -16.7, "asymmetry": 0.91, "isotope": "17O", "quadrupole_coupling_size_MHz": 10.3, "highest_NQR_line_MHz": 2.78}, "Te": {"Vzz_1e21_V_per_m2": -55.1, "asymmetry": 0.86}, "Br1": {"Vzz_1e21_V_per_m2": 73.5, "asymmetry": 0.08, "Vzz_axis": "towards a neighbouring C", "isotope": "79Br", "quadrupole_coupling_size_MHz": 549, "highest_NQR_line_MHz": 275}, "Br2": {"Vzz_1e21_V_per_m2": 46.4, "asymmetry": 0.01, "Vzz_axis": "along b (towards a neighbouring Te)", "isotope": "79Br", "quadrupole_coupling_size_MHz": 346, "highest_NQR_line_MHz": 173}, "Br3": {"Vzz_1e21_V_per_m2": 33.4, "asymmetry": 0.1, "Vzz_axis": "at 47° to the line to its nearest atom, an H", "isotope": "79Br", "quadrupole_coupling_size_MHz": 249, "highest_NQR_line_MHz": 125}}}, "ground_state": {"method": "r²SCAN+rVV10", "program": "dft", "energy_above_hull_meV_per_atom": 144, "magnetic_order": "none"}, "notes_on_the_results": {"notes": ["By Löwdin's projections, Br1's p orbital along the axis of Vzz holds 1.19 electrons, and the two across it 1.93 each on average; Br2's p orbital along the axis of Vzz holds 1.50 electrons, and the two across it 1.95 each on average; Br3's p orbital along the axis of Vzz holds 1.60 electrons, and the two across it 1.94 each on average. These counts move charge from anions to cations, so they compare only between sites with like neighbours, and to about 0.03 electron. In our tests such counts followed large changes of a gradient, but not always those of about 10%.", "Where the asymmetry is near 1, Vzz's sign and axis say little.", "The remaining notes are on the crystal's structure and ground state.", "Its volume ends 5% smaller than in the measured structure from which it began. The calculation leaves out thermal and zero-point expansion."]}, "run_times": {"this_property": ["r²SCAN+rVV10 single point with electric field gradients (50 atoms, 72 k-points): 22 s on 16 vCPUs (Intel Xeon).", "r²SCAN+rVV10 single point (50 atoms, 72 k-points): 42 s on 16 vCPUs (Intel Xeon).", "Together these used 17 vCPU-minutes."]}}